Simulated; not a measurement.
{"formula": "Li4RuSbO6", "space_group": "C2", "property": "Mössbauer parameters", "of": {"nucleus": "121Sb"}, "method": {"name": "r²SCAN", "program": "dft", "known_error": "In our tests its isomer shifts missed 16 measured ones by 0.5 mm/s on average, and its quadrupole couplings missed 83 measured ones of various elements, three of them Sb's, by 10% in the median."}, "notes": ["The parameters are for atoms at rest. Velocities are for the γ ray of 37.13 keV. The coupling is eQVzz, for the ground level's tabulated quadrupole moment Q of −543 mb (Stone, IAEA, INDC(NDS)-0833, 2021).", "The hyperfine field rests on the calculated magnetic order, leaves out its orbital and dipolar parts, and isn't given as a value. At Sb in Pd₂MnSb it was 15% too large (Phys. Rev. C 13, OSTI 7362589).", "The isomer shift is against InSb, from the density at the nucleus by a straight line that is fitted to the measured shifts of 16 sites. In our tests that line put InSb itself at +0.47 mm/s, and not at zero. How well it ranks similar crystals hasn't been tested.", "Spin–orbit coupling is left out, which can move the gradients at and beside Sb. In our tests it moved some heavy elements' by next to nothing, and Bi's in Bi₂Se₃ by over half.", "The gradients are those of the magnetic state, whose order, uneven filling of the orbitals or slight distortion can give a site a gradient or an asymmetry that the structure's symmetry forbids.", "The remaining notes are on the crystal's structure and ground state.", "The magnetic orders were compared without spin–orbit coupling, which is strong on Ru, and can change which is lowest.", "r²SCAN can choose the wrong magnetic order, or give one to a crystal that really has none."], "caution": "The crystal's structure or ground state is in some doubt; see the notes after the results.", "values": {"sites": {"Sb": {"isomer_shift_mm_per_s": 6.31, "quadrupole_coupling_mm_per_s": -1.19, "Vzz_1e21_V_per_m2": 2.7, "asymmetry": 0.53, "Vzz_axis": "at 62° to its shortest bond (to O)", "contact_hyperfine_field_T": null}}}, "structure": {"cell": {"a": 5.25, "b": 8.98, "c": 5.124, "beta": 110.16}, "sites": [["Li", "2a", 0, 0, 0], ["Li", "2a", 0, 0.3185, 0], ["Li", "2a", 0, 0.6849, 0], ["Li", "2b", 0, 0.1678, 0.5], ["Ru", "2b", 0, 0.8356, 0.5], ["Sb", "2b", 0, 0.4986, 0.5], ["O", "4c", 0.2299, 0.6612, 0.7344], ["O", "4c", 0.2422, 0.3431, 0.7372], ["O", "4c", 0.2431, 0.4914, 0.2719]], "relaxed_in": "r²SCAN", "starting_structure": "a calculated one from the Open Quantum Materials Database"}, "ground_state": {"method": "r²SCAN", "program": "dft", "energy_above_hull_meV_per_atom": 28, "magnetic_order": "antiferromagnetic"}, "notes_on_the_results": {"notes": ["At Sb the calculation gives a contact hyperfine field of size 6.9 T.", "By Löwdin's projections, Sb's valence shell holds 1.05 s and 1.83 p electrons, of which the p orbital along the axis of Vzz holds 0.61 electrons, and the two across it 0.61 each on average. These counts move charge from anions to cations, so they compare only between sites with like neighbours, and to about 0.03 electron. In our tests an imbalance of under 0.2 electron followed the gradient poorly. In a few test crystals an s electron was worth about −19 mm/s of shift, and a p electron +1.", "The remaining notes are on the crystal's structure and ground state.", "Without a U, the gap in r²SCAN of a compound with moments on an open d shell can be several times too narrow."]}, "run_times": {"this_property": ["r²SCAN single point with electric field gradients (24 atoms, 196 k-points, spin-polarised): 2.2 min on 16 vCPUs (Intel Xeon).", "r²SCAN single point (24 atoms, 196 k-points, spin-polarised): 76 s on 16 vCPUs (Intel Xeon).", "Together these used 55 vCPU-minutes."]}}